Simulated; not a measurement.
{"formula": "ZrTe", "space_group": "Pnma", "property": "Bader charges", "method": {"name": "r²SCAN, with Bader's analysis of the density", "program": "our DFT code", "known_error": "In our tests on over 100 crystals, our DFT code's and VASP's mean charges of an element differed by 0.01 e in the median, and by about 0.3 e at most, in perchlorates, where our DFT code's match a calculation with all the electrons."}, "notes": ["A Bader charge is not an oxidation state: in a salt it's usually smaller, and in an alloy it also counts how the atoms share the space.", "Our own script averages the atoms' charges, and gives any maximum of the density on a bond between two like atoms of a non-metal or metalloid to those atoms.", "Electrons between the atoms, as in an electride, count as an atom's unless the density has a maximum there.", "The values leave out spin–orbit coupling.", "The remaining notes are on the crystal's structure and ground state.", "A real form can lie above another if it is made at high pressure or temperature. DFT can also misrank two forms, as r²SCAN puts rutile above anatase, and hcp Co above bcc."], "values": {"mean_charges_e": {"Zr": 1.22, "Te": -1.22}, "mean_basin_volumes_Å3": {"Zr": 17.4, "Te": 32.2}}, "structure": {"cell": {"a": 7.439, "b": 3.813, "c": 6.992}, "sites": [["Zr", "4c", 0.0077, 0.25, 0.1876], ["Te", "4c", 0.2087, 0.25, 0.5752]], "relaxed_in": "r²SCAN", "starting_structure": "a measured one from the Crystallography Open Database"}, "ground_state": {"method": "r²SCAN", "program": "our DFT code", "energy_above_hull_meV_per_atom": 25, "magnetic_order": "none"}, "notes_on_the_results": {"notes": ["The remaining notes are on the crystal's structure and ground state.", "The crystal lies 25 meV per atom above another structure of this formula, a measured one (COD 1541211) in space group P-6m2."]}, "run_times": {"this_property": ["Our DFT code, r²SCAN single point with Bader charges (8 atoms, 450 k-points): 29 s on 4 vCPUs (AMD EPYC)."]}}